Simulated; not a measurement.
{"formula": "ScCoSn", "space_group": "Pnma", "property": "relaxed structure and formation energy", "method": {"name": "r²SCAN", "program": "dft", "known_error": "On magnetic metals in our tests, it missed measured formation enthalpies by 0.08 eV per atom and volumes by 2% on average. Its competing phases and elements may have used one too. Put on one zero, their energies agreed within 0.13 meV per atom in nine of ten, but about one magnetic run in fifty ended in another state."}, "notes": ["A learned potential took the relaxation's first steps, and DFT finished it. No distortion of lower symmetry was looked for, except any that an order of spins or orbitals brings, so the crystal may be unstable against one.", "The values with spin–orbit coupling rest on a further run, with no atom moved and the spins started along c. All the others leave it out.", "The hull is built from a list of measured and predicted phases of these elements, in the same method. Most of those were relaxed by a learned potential and then loosely by DFT, which in a few left the potential's cell as it was.", "In our tests the cohesive energies of 22 transition metals missed by 0.4 eV per atom on average, and a compound carries its elements' errors in proportion.", "The states at the Fermi level are averaged over about 0.1 eV.", "r²SCAN puts the magnetic metals Cr, Fe and Co too low in energy beside many of their compounds, so one that has been made can seem unstable, most of all where that element is among its competing phases. In our tests, the formation energies of CoSb, Co₂P, Zr₂Co, HfCo₂, FeGe, FeSi and Cr₃Si lay about 0.1 to 0.2 eV per atom above measured ones, but those of Pt's alloys with Cr or Fe (CrPt₃, FePt, FePt₃ and Fe₃Pt) lay about as far below. r²SCAN puts grey tin, the reference for Sn, about 0.1 eV per atom too far below white tin, the metal (against the real difference in Mehl et al., arXiv:2010.07168). So a metal's formation energy can be about 0.1 eV too high for each Sn atom, as our fit to measured intermetallics also finds, with a wide scatter. That changes its energy above the hull only where elemental Sn is a competing phase.", "r²SCAN can give a metal moments that are too large, or that the real one lacks, and can choose the wrong order."], "caution": "Some of these results are doubtful; see the notes after them.", "structure": {"cell": {"a": 6.895, "b": 4.417, "c": 7.303}, "sites": [["Sc", "4c", 0.0176, 0.25, 0.2228], ["Co", "4c", 0.3485, 0.25, 0.941], ["Sn", "4c", 0.225, 0.25, 0.6035]], "relaxed_in": "r²SCAN", "before_relaxation": {"source": "a calculated one from the Materials Project", "space_group": "Pnma", "cell": {"a": 6.871, "b": 4.43, "c": 7.373}, "sites": [["Sc", "4c", 0.0158, 0.25, 0.2269], ["Co", "4c", 0.3446, 0.25, 0.9344], ["Sn", "4c", 0.2271, 0.25, 0.5982]]}}, "values": {"formation_energy_eV_per_atom": -0.452, "energy_above_hull_meV_per_atom": 22, "cohesive_energy_eV_per_atom": 4.46, "band_gap_eV": 0.0, "states_at_fermi_level_per_eV_per_atom": 0.32, "unenhanced_sommerfeld_coefficient_mJ_per_K2_per_mol_of_atoms": 0.75, "density_g_per_cm3": 6.65, "volume_Å3_per_atom": 18.53, "magnetic_order": "antiferromagnetic", "kind_of_order_is_decided_in_this_method": true, "net_moment_μB_per_formula_unit": 0.0, "formation_energy_with_spin_orbit_eV_per_atom": -0.453, "band_gap_with_spin_orbit_eV": 0.0, "states_at_fermi_level_with_spin_orbit_per_eV_per_atom": 0.32, "dimensions_of_bonding": 3, "is_polar": false, "nearest_neighbours_Å": {"Co–Sn": 2.56, "Sc–Co": 2.72}, "neighbours": {"Sc": "4 Co (1 at 2.72, 2 at 2.88 and 1 at 3.07 Å), 6 Sn at 2.96 to 3.13 Å and 2 Sc at 3.47 Å", "Co": "4 Sn (2 at 2.56, 1 at 2.61 and 1 at 2.62 Å) and 4 Sc (1 at 2.72, 2 at 2.88 and 1 at 3.07 Å)", "Sn": "4 Co (2 at 2.56, 1 at 2.61 and 1 at 2.62 Å) and 6 Sc at 2.96 to 3.13 Å"}, "shortest_distances_of_other_pairs_Å": {"Co–Co": 3.16}, "lowest_mixture_of_other_formulas": [{"formula": "ScCo2Sn", "space_group": "Fm-3m", "share_of_atoms": 0.667, "formation_energy_eV_per_atom": -0.364, "structure_is_from": "the Materials Project"}, {"formula": "ScSn", "space_group": "I4_1/amd", "share_of_atoms": 0.333, "formation_energy_eV_per_atom": -0.695, "structure_is_by_analogy": true}], "energy_above_that_mixture_meV_per_atom": 22}, "notes_on_the_results": {"notes": ["The formation energy is relative to hcp Sc (ferromagnetic in r²SCAN, unlike the real metal; the moments lower it by about 40 meV per atom), ferromagnetic fcc Co (lower in r²SCAN than its usual form) and grey Sn.", "Another structure of this formula, one built by analogy with a form of ScNiSn, in space group P-62m, lies 18 meV per atom above the crystal.", "The relaxed crystal is itself among the listed phases, one from the Materials Project, and the Materials Project or the COD lists a sample in its space group.", "A non-collinear magnetic order, of which none was calculated, is likely to be lower.", "In its magnetic order, a distortion strains the crystal by up to 0.5% and shifts atoms by up to 0.02 Å, which is averaged out in the structure that is given."]}, "run_times": {"relaxation_and_ground_state": ["r²SCAN single point, 9 runs (12 atoms): from 11 s (48 k-points, spin-polarised) to 41 s (400 k-points, spin-polarised) on 4 vCPUs, summing to 4.4 min.", "r²SCAN single point, 13 runs (spin-polarised): from 11 s (12 atoms, 144 k-points, light settings) to 51 s (24 atoms, 72 k-points, light settings) on 16 vCPUs (AMD EPYC), summing to 5.3 min.", "r²SCAN relaxation (12 atoms, 200 k-points, spin-polarised, 6 steps): 57 s on 4 vCPUs (AMD EPYC 9R45).", "r²SCAN relaxation (24 atoms, 96 k-points, spin-polarised, 6 steps): 44 s on 16 vCPUs (AMD EPYC).", "r²SCAN single point with band energies (24 atoms, 200 k-points, bands at 180 k-points, spin-polarised): 2.3 min on 16 vCPUs (AMD EPYC).", "r²SCAN single point with density of states (24 atoms, 54 k-points, 432-point k-mesh for the density of states, spin-polarised): 57 s on 16 vCPUs (AMD EPYC).", "r²SCAN+SOC single point with density of states (24 atoms, 54 k-points, 432-point k-mesh for the density of states): 26 min on 16 vCPUs (AMD EPYC).", "Together these used 9.7 vCPU-hours."]}}